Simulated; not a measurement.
{"formula": "Co2SbTe3", "space_group": "Pm", "property": "magnetocrystalline anisotropy and orbital moments", "method": {"name": "r²SCAN with spin–orbit coupling, in the projected form, by second variation, summed by tetrahedra, without the spins' canting", "program": "dft", "known_error": "On 20 ferromagnetic metals in our tests, given their measured structures and orders, it had the measured easy direction for 16 and the anisotropy constant within a factor of two for 10, but another order can reverse its sign. r²SCAN has no unique form for spins that can tilt. On 60 random magnets with small cells, in the DFT code but with smearing, older PAW data and coarser k-meshes, the spin–orbit part in its multicollinear form, which we trust less, differed from the projected form's by a median of 21%, and had the other sign for 6."}, "notes": ["The anisotropy is for 0 K, and includes the dipolar energy. We haven't tested the orbital moments against measurements.", "An element's sites are numbered as they come in the structure.", "The remaining notes are on the crystal's structure and ground state.", "r²SCAN can give a metal moments that are too large, or that the real one lacks, and can choose the wrong order."], "structure": {"cell": {"a": 5.285, "b": 3.911, "c": 6.265, "beta": 90.42}, "sites": [["Co", "1a", 0, 0, 0], ["Co", "1b", 0.499, 0.5, 0.5009], ["Sb", "1a", 0.7722, 0, 0.3634], ["Te", "1a", 0.2174, 0, 0.632], ["Te", "1b", 0.2775, 0.5, 0.1408], ["Te", "1b", 0.7214, 0.5, 0.8605]], "relaxed_in": "r²SCAN", "starting_structure": "a calculated one from the Open Quantum Materials Database"}, "values": {"anisotropy_constant_MJ_per_m3": 0.34, "anisotropy_energy_meV_per_magnetic_atom": 0.14, "easy_axis": "b", "hard_axis": "[1 0 −0.84]", "direction_is_clear_of_the_k_point_error": true, "spin_magnetisation_T": 0.09, "orbital_moments_μB": {"spins along b": {"Co1": 0.06, "Co2": 0.034, "Sb": -0.001, "Te1": 0.006, "Te2": 0.006, "Te3": 0.007}, "spins along [1 0 0.85]": {"Co1": 0.062, "Co2": 0.023, "Sb": 0.006, "Te1": 0.012, "Te2": 0.009, "Te3": 0.01}}}, "ground_state": {"method": "r²SCAN", "program": "dft", "energy_above_hull_meV_per_atom": 8, "magnetic_order": "ferromagnetic"}, "notes_on_the_results": {"notes": ["Spin–orbit coupling is added to the collinear state by second variation. In r²SCAN the spin moments within atomic spheres are Co1 0.92, Co2 0.52, Sb −0.07, Te1 −0.04, Te2 −0.03, Te3 −0.04 μB.", "The easiest direction is b. Spins along [1 0 0.85] cost 0.137 meV per magnetic atom more, and along [1 0 −0.84], the hardest, 0.286. The barrier between the first two is K = 0.340 MJ/m³, to within about 0.061 from the k-points and how they are summed.", "In meV per magnetic atom, the energy along [1 0 0.85] less that along b is made of +0.128 from spin–orbit coupling in second variation with smearing, +0.009 from removing the smearing and +0.000 from the dipolar fields between the atoms (without a sample's shape). Half the change in each element's spin–orbit energy is Co −0.015, Sb +0.230, Te −0.081. That splits what two elements cause together equally between them, and would add up to the first part if second order were exact.", "Orbital moments are means over a site's atoms, projected on orthogonalised (Löwdin) atomic orbitals, in second variation, and positive where parallel to the atom's spin.", "The anisotropy field 2|K|/M would be 9.3 T and the hardness 7.12, but no field, magnetic hardness or energy product is given as a value where μ₀M is under 0.2 T.", "The dipolar part is summed over the spin density of the run without spin–orbit coupling. It leaves out each atom's field on itself, taking an atom to be all the points that lie nearest to it.", "In its projected form, r²SCAN sees the spin density only along the direction that is being tested, so a tilt of the spins away from that direction has no exchange field. Symmetry lets the spins cant when they lie along some of these directions. The projected form leaves out the energy of that canting, which can exceed the whole anisotropy, and reverse its sign.", "The finest k-mesh has 8,100 points. The directions' energies are summed on it by tetrahedra, which have no smearing but converge more slowly with the k-mesh. The density, the spin and orbital moments and the elements' shares have a Gaussian smearing of 0.1 eV. The PAW data and the cutoff, of 561 eV, are the defaults of the DFT code."]}, "run_times": {"this_property": ["r²SCAN single point (6 atoms, 300 k-points, spin-polarised): 56 s on 4 vCPUs (Intel Xeon).", "NumPy and SciPy, dipolar sum over the spin density: 4 s on 4 vCPUs (Intel Xeon).", "r²SCAN single point with force-theorem magnetic anisotropy, continued from the converged state, 2 runs (6 atoms, 300 k-points, spin-polarised): 8.1 min (2,400-point k-mesh for the non-self-consistent bands) and 19 min (8,100-point k-mesh for the non-self-consistent bands) on 4 vCPUs (Intel Xeon).", "Together these used 1.8 vCPU-hours."]}}